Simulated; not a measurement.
{"formula": "RbCr5Te8", "space_group": "C2/m", "property": "electric field gradients and quadrupole couplings", "method": {"name": "r²SCAN+rVV10", "program": "dft", "known_error": "In our tests on 74 crystals, none a known magnet or with a U, 83 quadrupole couplings lay typically 10% from the measured ones, but small ones can be far off, and in four salts with nearly degenerate d orbitals Fe's Mössbauer splittings were mostly 1.6 to 3 times too large."}, "notes": ["The gradients are for atoms at rest. Vzz is the tensor's principal value of largest size. A coupling is the size of eQVzz/h, for the isotope's tabulated quadrupole moment Q (Stone, IAEA, INDC(NDS)-0833, 2021). A site's number counts its element's sites in the structure's order.", "Spin–orbit coupling is left out, which can move the gradients at and beside Te. In our tests it moved some heavy elements' by next to nothing, and Bi's in Bi₂Se₃ by over half.", "The gradients are those of the magnetic state, whose order, uneven filling of the orbitals or slight distortion can give a site a gradient or an asymmetry that the structure's symmetry forbids. Where it makes a site's atoms differ, the largest is given. An NQR line leaves out the hyperfine field of that order, which would split it.", "The remaining notes are on the crystal's structure and ground state.", "r²SCAN+rVV10 can give a metal moments that are too large, or that the real one lacks, and can choose the wrong order.", "r²SCAN's large moments on Cr made several metals' volumes over 5% too large in our tests."], "structure": {"cell": {"a": 20.415, "b": 3.988, "c": 9.645, "beta": 104.51}, "sites": [["Rb", "2a", 0, 0, 0], ["Cr", "2d", 0, 0.5, 0.5], ["Cr", "4i", 0.1588, 0, 0.4822], ["Cr", "4i", 0.2042, 0, 0.8319], ["Te", "4i", 0.0735, 0, 0.6587], ["Te", "4i", 0.2612, 0, 0.3427], ["Te", "4i", 0.3302, 0, 0.0077], ["Te", "4i", 0.413, 0, 0.6745]], "relaxed_in": "r²SCAN+rVV10", "starting_structure": "a calculated one from the Materials Project"}, "values": {"sites": {"Rb": {"Vzz_1e21_V_per_m2": 3.33, "asymmetry": 0.73, "Vzz_axis": "along b (towards a neighbouring Rb)", "isotope": "87Rb", "quadrupole_coupling_size_MHz": 10.8, "highest_NQR_line_MHz": 5.85}, "Cr1": {"Vzz_1e21_V_per_m2": -1.59, "asymmetry": 0.69, "isotope": "53Cr", "quadrupole_coupling_size_MHz": 5.76, "highest_NQR_line_MHz": 3.1}, "Cr2": {"Vzz_1e21_V_per_m2": 0.48, "asymmetry": 0.01, "isotope": "53Cr", "quadrupole_coupling_size_MHz": 1.75, "highest_NQR_line_MHz": 0.876}, "Cr3": {"Vzz_1e21_V_per_m2": -0.96, "asymmetry": 0.64, "isotope": "53Cr", "quadrupole_coupling_size_MHz": 3.49, "highest_NQR_line_MHz": 1.86}, "Te1": {"Vzz_1e21_V_per_m2": 7.01, "asymmetry": 0.06}, "Te2": {"Vzz_1e21_V_per_m2": -6.15, "asymmetry": 0.44}, "Te3": {"Vzz_1e21_V_per_m2": -7.43, "asymmetry": 0.09}, "Te4": {"Vzz_1e21_V_per_m2": -6.65, "asymmetry": 0.65}}}, "ground_state": {"method": "r²SCAN+rVV10", "program": "dft", "energy_above_hull_meV_per_atom": 0, "magnetic_order": "ferromagnetic"}, "notes_on_the_results": {"notes": ["At Cr1, Cr2, Cr3, Te1, Te2, Te3 and Te4, a coarser mesh of k-points may change the gradient by up to a quarter, or by 0.04 × 10²¹ V/m² where it is small."]}, "run_times": {"this_property": ["r²SCAN+rVV10 single point with electric field gradients, 2 runs (14 atoms, spin-polarised): 81 s (240 k-points) and 2.7 min (560 k-points) on 16 vCPUs (AMD EPYC)."]}}